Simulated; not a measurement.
{"formula": "CdAlBiTe", "space_group": "R3m", "property": "effective masses", "method": {"name": "r²SCAN+rVV10 without spin–orbit coupling or phonons, as the bare bands' conductivity masses, averaged over each edge's carriers at 300 K", "program": "The DFT code and BoltzTraP2 26.3.1", "known_error": "In our tests on two lead chalcogenides, of whose gaps spin–orbit coupling takes much, masses without it were about four times the measured ones or more."}, "notes": ["A carrier's mass is the harmonic mean over directions.", "The distance to the next band is the least at one k-point, among the states within 0.1 eV of the edge.", "Spin–orbit coupling splits a degenerate valence top, and can make the holes' density-of-states mass lighter.", "The remaining notes are on the crystal's structure and ground state.", "Without spin–orbit coupling, the gap in r²SCAN+rVV10 of a compound of Pb, Bi or Po can be far wider than the real one, as it is in PbTe and Bi₂Te₃.", "With spin–orbit coupling a gap in r²SCAN+rVV10 is usually too narrow, so it needn't be nearer the real one than the gap without."], "caution": "Some of these results are doubtful; see the notes after them.", "structure": {"cell": {"a": 4.522, "c": 22.387}, "sites": [["Cd", "3a", 0, 0, 0], ["Al", "3a", 0, 0, 0.4989], ["Bi", "3a", 0, 0, 0.1271], ["Te", "3a", 0, 0, 0.6175]], "relaxed_in": "r²SCAN+rVV10", "starting_structure": "a calculated one, made by putting other elements into a structure from the Materials Project or the Crystallography Open Database and relaxing it with the learned potential PET-OMat"}, "values": {"electron_mass_mₑ": 0.039, "electron_masses_by_direction_mₑ": {"in the ab plane": 0.033, "along c": 0.065}, "electron_density_of_states_mass_mₑ": 0.037, "effective_density_of_conduction_states_at_300_K_per_cm3": 1.8e+17, "conduction_bottom_at": "Γ", "distance_to_the_next_conduction_band_eV": 1.04, "hole_mass_mₑ": 0.35, "hole_masses_by_direction_mₑ": {"in the ab plane": 0.26, "along c": 1.3}, "hole_density_of_states_mass_mₑ": 0.88, "effective_density_of_valence_states_at_300_K_per_cm3": 2.1e+19, "valence_top_at": "Γ", "distance_to_the_next_valence_band_eV": 0.0}, "ground_state": {"method": "r²SCAN+rVV10", "program": "dft", "energy_above_hull_meV_per_atom": 13, "magnetic_order": "none"}, "notes_on_the_results": {"notes": ["Spin–orbit coupling, which is left out, takes much of HSE06's gap, so the real masses may be far from these, and even several times lighter.", "Two bands meet at the valence top.", "Spin–orbit coupling may invert these bands, which would make these masses false."]}, "run_times": {"this_property": ["r²SCAN+rVV10 single point with band energies, 4 runs (4 atoms, 196 k-points): from 17 s (bands at 130 k-points) to 62 s (bands at 249 k-points) on 4 vCPUs, summing to 2.8 min.", "r²SCAN+rVV10 single point with band energies, 2 runs (4 atoms, 196 k-points, bands at 320 k-points): 9 s each on 16 vCPUs (AMD EPYC).", "BoltzTraP2, band interpolation and Boltzmann transport (4 atoms, 4 bands, 659 irreducible k-points): 32 s on 4 vCPUs (Intel Xeon).", "Together these used 18 vCPU-minutes."]}}